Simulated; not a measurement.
{"formula": "Tl3IrF7", "space_group": "Cm", "property": "band gap", "method": {"name": "HSE06, without phonons or spin–orbit coupling", "program": "The DFT code (and the DFT code for the ground state's spin–orbit coupling)", "known_error": "In our one test on a magnet of a 4d or 5d metal HSE06's gap was about 2 eV wider than the measured one, and in 44 magnetic insulators of 3d metals it missed by 0.7 eV on average."}, "notes": ["Whether the gap is direct is judged in the zone of the magnetic cell, which is twice as large as the crystal's primitive cell and folds its bands.", "Spin–orbit coupling, which is left out, may change this gap.", "HSE06 with spin–orbit coupling isn't set up here for magnets.", "An atomic sphere holds only a third to three quarters of a 4d or 5d ion's spin.", "The remaining notes are on the crystal's structure and ground state.", "The ground state's two gaps alone don't show whether spin–orbit coupling has inverted the bands.", "The magnetic orders were compared without spin–orbit coupling, which is strong on Ir, and can change which is lowest.", "r²SCAN+rVV10 can choose the wrong magnetic order, or give one to a crystal that really has none."], "structure": {"cell": {"a": 8.318, "b": 8.142, "c": 6.811, "beta": 117.64}, "sites": [["Tl", "2a", 0, 0, 0], ["Tl", "4b", 0.0011, 0.2497, 0.5396], ["Ir", "2a", 0.5032, 0, 0.0613], ["F", "2a", 0.0399, 0, 0.3649], ["F", "2a", 0.3646, 0, 0.2246], ["F", "2a", 0.6442, 0, 0.904], ["F", "4b", 0.1519, 0.3242, 0.2585], ["F", "4b", 0.3495, 0.1742, 0.8684]], "relaxed_in": "r²SCAN+rVV10", "starting_structure": "a calculated one from the Alexandria database"}, "values": {"band_gap_eV": 1.57, "gap_type": "indirect, but nearly direct", "least_direct_gap_eV": 1.58, "band_gap_with_spin_orbit_eV": null, "sizes_of_the_largest_moments_within_atomic_spheres_μB": {"Ir": 0.53}}, "ground_state": {"method": "r²SCAN+rVV10", "program": "The DFT code, and the DFT code for spin–orbit coupling, in r²SCAN's locally collinear form", "energy_above_hull_meV_per_atom": 45, "band_gap_eV": 0.33, "band_gap_with_spin_orbit_eV": 0.62, "magnetic_order": "antiferromagnetic"}, "notes_on_the_results": {"notes": ["The remaining notes are on the crystal's structure and ground state.", "Spin–orbit coupling takes the ground state's largest spin moment from 0.49 to 0.07 μB.", "The two runs' gaps are 0.62 eV with the coupling and 0.36 eV without it. The gap with the coupling is given as it stands, so its difference from the ground state's own gap includes the change of PAW data. The spins' common axis was held where it started, and another may be lower in energy. The DFT code warned that the run with the coupling may be on a saddle point, so there may be a lower state.", "With spin–orbit coupling, Ir's spin density can point many ways within each atom, and r²SCAN has no unique form for that. The run with it takes the locally collinear form, which follows the spin's direction at each point. The gap and Ir's spin can depend strongly on that choice, and on the code. The projected form, which is the DFT code's default and takes only the spin along one axis, tends to give narrower gaps, and the multicollinear form wider ones. None is known to be the most accurate."]}, "run_times": {"this_property": ["HSE06 single point with band energies (22 atoms, 18 k-points, bands at 7 k-points, spin-polarised): 75 s on 16 vCPUs (Intel Xeon)."]}}